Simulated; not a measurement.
{"formula": "YAl3Cl12", "space_group": "P3_112", "property": "surface energy and band edges", "of": {"face": "(1 0 -1 2)", "terminations": ["Cl, with Cl at 0.27 Å, Cl at 0.80 Å, AlCl3 at 0.95 Å, AlCl (out of AlCl2) at 1.13 Å, Cl at 1.30 Å, 3 Cl at 1.86 Å, half a plane of Cl at 2.04 Å, YAlCl3 at 2.50 Å, Al2Cl at 2.74 Å, AlCl (out of AlCl2) at 2.96 Å and Cl at 3.23 Å beneath it as cut", "Cl (out of AlCl2), with half a plane of Cl at 1.00 Å, Al at 1.38 Å, Cl (out of AlCl2) at 1.82 Å, Al at 2.64 Å and 2 Cl at 3.21 Å beneath it as cut"]}, "method": {"name": "r²SCAN+rVV10 on a slab", "program": "dft"}, "notes": ["The cut isn't flat, but goes round some atoms.", "The cut breaks 0.8 Al–Cl (2.15 Å) and 0.8 Y–Cl (2.87 Å) bonds per nm², for the two new faces together.", "The slab's two sides differ, so its energy and stress are their means, and any pair of numbers is in the order of the terminations.", "The slab is bare and stoichiometric. A learned potential (PET-OMat) chose its cut and starting positions, from which r²SCAN+rVV10 relaxed it, with its middle held.", "The remaining notes are on the crystal's structure and ground state.", "The gap of a halide in r²SCAN+rVV10 is typically 25 to 35% too narrow, by our tests."], "caution": "Some of these results are doubtful; see the notes after them.", "values": {"mean_surface_energy_J_per_m2": null, "ionisation_energy_eV": null, "electron_affinity_eV": null}, "structure": {"cell": {"a": 10.339, "c": 15.325}, "sites": [["Y", "3a", 0.1692, 0.8308, "1/3"], ["Al", "3b", 0.9284, 0.0716, "5/6"], ["Al", "6c", 0.0301, 0.4428, 0.2654], ["Cl", "6c", 0.0094, 0.1754, 0.5144], ["Cl", "6c", 0.0206, 0.4781, 0.6088], ["Cl", "6c", 0.1581, 0.3391, 0.2845], ["Cl", "6c", 0.1613, 0.5035, 0.8042], ["Cl", "6c", 0.2799, 0.13, 0.3851], ["Cl", "6c", 0.5007, 0.1812, 0.8755]], "relaxed_in": "r²SCAN+rVV10", "starting_structure": "a calculated one from the Materials Project", "slab": {"atoms": 96, "thickness_A": 11.6, "surface_cell": {"a": 10.34, "b": 23.57, "gamma": 90.0}}}, "ground_state": {"method": "r²SCAN+rVV10", "program": "dft", "energy_above_hull_meV_per_atom": 39, "magnetic_order": "none"}, "notes_on_the_results": {"notes": ["More than 3.5 Å below the face, neighbouring atoms move 2.1 Å against each other as the slab relaxes, so it may no longer be a piece of this crystal. So its figures are unreliable, and none is given as a value."], "on_the_method": {"known_error": "None applies, since it gives no value."}}, "run_times": {"this_property": ["The learned potential PET-OMat, first guess at the structure, which DFT may not use (48 atoms): 16 s on 4 vCPUs (Intel Xeon).", "The learned potential PET-OMat, screening and relaxations of candidate slabs, 6 runs: from 8 s (at most 128 atoms) to 13 min (at most 200 atoms, 8 faces) on 16 vCPUs, summing to 28 min.", "r²SCAN+rVV10 single point, 13 runs: from 26 s (96 atoms, 2 k-points, cell with vacuum) to 8.4 min (144 atoms, 18 k-points, cell with vacuum) on 16 vCPUs (AMD EPYC), summing to 27 min.", "r²SCAN+rVV10 single point, 3 runs (48 atoms): from 34 s (24 k-points) to 78 s (16 k-points) on 4 vCPUs, summing to 3.0 min.", "r²SCAN+rVV10 single point, 3 runs: from 13 s (48 atoms, 10 k-points) to 2.8 min (96 atoms, 4 k-points, cell with vacuum) on 16 vCPUs, summing to 3.5 min.", "r²SCAN+rVV10 relaxation in a fixed cell, 2 runs (96 atoms, cell with vacuum): 7 s (4 k-points, 6 steps) and 11 s (2 k-points, 18 steps) on one H100 GPU.", "r²SCAN+rVV10 relaxation in a fixed cell, 4 runs (cell with vacuum): from 2.2 min (96 atoms, 2 k-points, 11 steps) to 8.0 min (144 atoms, 2 k-points, 22 steps) on 16 vCPUs (AMD EPYC), summing to 20 min.", "r²SCAN+rVV10 single point with band energies, 3 runs: from 8 s (48 atoms, 2×2×2 k-mesh, bands at 1 k-point) to 9.0 min (144 atoms, 4 k-points, bands at 14 k-points, cell with vacuum) on 16 vCPUs, summing to 13 min.", "HSE06 single point (48 atoms, 3 k-points): 32 s on 32 vCPUs (AMD EPYC).", "HSE06 single point, 2 runs (96 atoms, 2 k-points, cell with vacuum): 3.2 to 4.2 min each on 16 vCPUs (AMD EPYC).", "Together these used 27 vCPU-hours and 18 s of an H100.", "These runs were for 6 cuts of its faces together."]}}